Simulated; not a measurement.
{"property": "hyperfine couplings of a paramagnetic defect, as ESR and ENDOR would see them", "host": "monoclinic HfO₂", "formula": "HfO2", "defect": "La on a site of Hf next to W on a site of Hf", "symbol": "La_Hf–W_Hf", "charge": 2, "spin_S": "1/2", "method": "Every coupling is calculated by DFT, and not measured, in the plane-wave PAW program VASP 6.6.1 (a patched build), with the tensors as in Szász, Hornos, Marsman and Gali (Phys. Rev. B 88, 075202). Each is under its method's name: the screened hybrid HSE06; DD-PBE0, an unscreened hybrid with a share of 1/ε∞ = 0.22 of exact exchange (with ε∞ from r²SCAN in our DFT code); the meta-GGA r²SCAN; or the GGA PBEsol. With less exact exchange a trapped carrier tends to spread further. The cell has 144 sites, on r²SCAN's lattice from our DFT code, with the Γ point alone, a cutoff of 400 eV and the PAW files Hf_sv, La_GW, O and W_sv_GW. The starting structure and the spin came from an earlier search over sites, shapes and spins, in r²SCAN and HSE06 in our DFT code. HSE06 relaxed it at that spin, aiming at forces under 0.05 eV/Å. Each method was then made self-consistent at that one structure and spin, from HSE06's orbitals. The contact term includes VASP's perturbative term for the core's polarisation at O, which VASP finds with a GGA's potential in every method. It leaves out the frozen core's polarisation at Hf, La and W. No quadrupole coupling is given for La and Hf, as the field gradient there depends too much on the PAW file or on spin–orbit coupling. The calculation is scalar-relativistic, with no spin–orbit coupling, and so has no g shift and no orbital term. It has no vibrations either. Nuclear spins, moments and abundances are from EasySpin's table, after Stone (IAEA INDC(NDS)-0658 and 0650).", "lab_check": "For nuclei other than transition-metal guests' own, the method passed its check against 73 measured couplings of 45 centres: HSE06's median error in a coupling's size was 7%, with 65 within 30%. DD-PBE0's was 7%, r²SCAN's 10% and PBEsol's 19%. HSE06's median error in 16 measured quadrupole couplings' sizes was 8%, and 58 of 71 centres had the point group of their source's model. Signs weren't checked, and many of the measured values were read from abstracts or from others' tables. Another 8 measured centres have no finished calculation.", "known_error": "In tests in HSE06 on a few centres, the largest coupling of the atom with the most spin changed by up to 7% in a cell twice as large (5 centres, in SiC, AlN, Si₃N₄ and HfO₂), by up to 3% with a higher cutoff and finer grids (9 centres), and by under 1% when relaxed further (10). In the first two of those tests, weaker couplings changed by up to 11% and 6%. All of those were at the Γ point. For five more centres in smaller cells of InGaZnO₄, In₂O₃ and ZnO, three of them at a mean-value point, the higher cutoff and finer grids changed none by over 4%. In narrower gaps the spin reaches further, and the errors are larger: for Se⁺ in Si, in PBEsol, 512 sites on a mesh changed the nearest Si's coupling by about 20%, and a weaker one by over a factor of two. Each PAW file was tested on a few small radicals or free ions, against all-electron X2C in PySCF in the same functional, with the coupling's operator by our own code. Each isotope below has VASP's error in a for the worst test with s-like spin, and for the worst with pure p or d spin, whose a comes from polarisation alone, where there was such a test. Those errors are percentages of the all-electron HSE06 value, and a positive one lies on the side away from zero. With p or d spin, much of r²SCAN's and PBEsol's difference from HSE06 in a is this error in the core's treatment, so b and the atoms' spins compare the functionals more fairly. The field gradients weren't tested in that way. Quadrupole couplings of B, Zn, Ga, Ge and In may be somewhat off. Searching 61 defects again, with three times the random moves, found a lower state at 7 of their 183 stable charges (4%).", "definitions": "Couplings are for H = S·A·I, with the state's whole spin S, and include the sign of the isotope's magnetic moment. The isotropic part a is the contact term. The axial part b is half of the dipolar principal value of largest size, so an axial tensor has a + 2b along its axis and a − b across it. At g = 2, 28.0 MHz splits a line by 1 mT. Vzz is the electric field gradient's principal value of largest size, and η is |Vxx − Vyy|/|Vzz|. In the methods other than HSE06, b and Vzz are from the principal values whose axes lie nearest to HSE06's. An atom's spin is the net spin, in electrons, of all the space that is nearer to it than to any other atom, so a vacancy's is shared among its neighbours. The parts by angular momentum are those within its PAW sphere, which misses much of a diffuse orbital and can take in some of a neighbour's. Places are in Å from the defect's middle. They and the axes are in the Cartesian frame of the primitive cell below. A small v is a vacancy.", "notes": ["No a is given in r²SCAN for W. In the other methods it may be well off too, through the PAW file. "], "structure_in_HSE06": {"in_words": "One La lies on a 7-fold site of Hf, with 7 O at 2.30 to 2.42 Å. One W lies on a 7-fold site of Hf, with 7 O at 1.83 to 2.23 Å. Those two atoms are 3.99 Å apart.", "atoms_as_element_x_y_z_spin": ["La -1.40 -1.41 0.20 0.02", "W 1.40 1.41 -0.20 0.00", "O -0.11 0.43 -0.48 0.00", "O 0.30 2.77 0.44 0.00", "O 2.01 0.06 1.08 0.00", "O 2.87 2.39 -1.08 0.00", "O 0.73 1.96 -2.04 0.00", "O 2.47 2.39 1.41 0.00", "O 2.42 -0.17 -1.40 0.00", "O -2.31 -2.90 -1.31 0.00", "O -0.70 -0.60 2.29 0.01", "O 0.71 -2.36 0.64 0.44", "O -2.71 -2.95 1.49 0.00", "O -2.62 -0.17 -1.48 0.01", "O -3.13 -0.11 1.29 0.01", "O 2.57 -2.69 1.52 0.50"]}, "spin_on_all_atoms_by_element": {"HSE06": {"Hf": -0.03, "La": 0.02, "O": 1.01, "W": 0.0}, "DD-PBE0": {"Hf": -0.03, "La": 0.02, "O": 1.01, "W": 0.0}, "r²SCAN": {"Hf": -0.03, "La": 0.02, "O": 1.01, "W": 0.0}, "PBEsol": {"Hf": -0.02, "La": 0.03, "O": 0.99, "W": 0.0}}, "isotopes": {"¹³⁹La": {"I": "7/2", "γ/2π_MHz/T": 6.061, "Q_barn": 0.2, "natural_abundance_percent": 99.91, "tests_on_radicals": {"with pure d spin": "none", "with s-like spin": {"all_electron_a_in_HSE06_MHz": 2920, "VASP's_error_percent": {"HSE06": -8, "r²SCAN": -11, "PBEsol": -17}}, "VASP's_error_in_b_in_HSE06_percent": -2}}, "¹⁸³W": {"I": "1/2", "γ/2π_MHz/T": 1.796, "natural_abundance_percent": 14.31, "tests_on_radicals": {"with pure d spin": {"all_electron_a_in_HSE06_MHz": -355, "VASP's_error_percent": {"HSE06": 28, "r²SCAN": 46, "PBEsol": 16}}}}, "¹⁷O": {"I": "5/2", "γ/2π_MHz/T": -5.774, "Q_barn": -0.0256, "natural_abundance_percent": 0.038, "tests_on_radicals": {"with s-like spin": {"all_electron_a_in_HSE06_MHz": -275, "VASP's_error_percent": {"HSE06": 3, "r²SCAN": 15, "PBEsol": 6}}, "with pure p spin": {"all_electron_a_in_HSE06_MHz": -58.8, "VASP's_error_percent": {"HSE06": 5, "r²SCAN": 69, "PBEsol": 19}}, "VASP's_error_in_b_in_HSE06_percent": 2}}, "¹⁷⁷Hf": {"I": "7/2", "γ/2π_MHz/T": 1.728, "Q_barn": 3.37, "natural_abundance_percent": 18.6, "tests_on_radicals": {"with pure d spin": "none", "with s-like spin": {"all_electron_a_in_HSE06_MHz": 511, "VASP's_error_percent": {"HSE06": 10, "r²SCAN": 10, "PBEsol": 12}}, "VASP's_error_in_b_in_HSE06_percent": -7}}}, "about_the_shells": "No symmetry was imposed on the runs. The approximate point group has those of the crystal's operations that keep the nearby atoms within 0.07 Å (0.2 Å in a flexible network, if its bonds match), and the main spins and their couplings within 15%, in HSE06 or on a mesh if one was run. Spins and tensors are averaged over it, since the supercell and its k-point often have less symmetry than the defect. Where they split like nuclei by more than that, the group found is too low. A shell is the nuclei of one element that lie about as far from the defect's middle and whose principal values match within about 5% of the largest, by symmetry or by chance. Its values are their mean, and its place, neighbours and axis are those of one of them. Only the defect's own atoms, those with the most spin and the most strongly coupled are given, and none that lies nearly as close to the defect's image in the next cell. The values are for one frozen structure, whose spin can be gathered on fewer atoms than ESR finds. A real centre that hops or tunnels between like distortions shows their average, and one on another of the host's sites may differ.", "approximate_point_group": "C1", "shells": [{"nucleus": "¹³⁹La", "count": 1, "role": "the defect's own", "place_Å": "-1.40 -1.41 0.20", "from_the_nearest_atom_with_the_most_spin_Å": 4.38, "neighbours": "7 O at 2.30 to 2.42 Å", "spin_on_each_atom": {"HSE06": 0.021, "DD-PBE0": 0.022, "r²SCAN": 0.023, "PBEsol": 0.026}, "spin_in_its_sphere_in_HSE06": {"s": 0.003, "p": 0.014, "d": 0.003, "f": 0.003}, "isotropic_a_MHz": {"HSE06": 113, "DD-PBE0": 111, "r²SCAN": 127, "PBEsol": 88.8}, "axial_b_MHz": {"HSE06": 35.7, "DD-PBE0": 36.2, "r²SCAN": 39.6, "PBEsol": 43.2}, "principal_values_in_HSE06_MHz": [184, 77.3, 76.6], "axis_of_b_in_HSE06": "0.85 -0.48 0.21"}, {"nucleus": "¹⁸³W", "count": 1, "role": "the defect's own", "place_Å": "1.40 1.41 -0.20", "from_the_nearest_atom_with_the_most_spin_Å": 4.6, "neighbours": "7 O at 1.83 to 2.23 Å", "spin_on_each_atom": {"HSE06": 0.0, "DD-PBE0": 0.0, "r²SCAN": 0.0, "PBEsol": 0.0}, "isotropic_a_MHz": {"HSE06": -0.14, "DD-PBE0": -0.13, "PBEsol": -0.24}, "axial_b_MHz": {"HSE06": 0.04, "DD-PBE0": 0.04, "r²SCAN": 0.04, "PBEsol": 0.03}, "principal_values_in_HSE06_MHz": [-0.2, -0.16, -0.07]}, {"nucleus": "¹⁷O", "count": 1, "role": "the one with the most spin in HSE06", "place_Å": "2.57 -2.69 1.52", "neighbours": "1 O at 2.09 Å and 4 Hf at 2.19 to 2.56 Å", "spin_on_each_atom": {"HSE06": 0.503, "DD-PBE0": 0.498, "r²SCAN": 0.472, "PBEsol": 0.432}, "spin_in_its_sphere_in_HSE06": {"s": 0.012, "p": 0.432}, "isotropic_a_MHz": {"HSE06": -73.1, "DD-PBE0": -69.7, "r²SCAN": -95.0, "PBEsol": -50.4}, "core's_part_of_a_in_HSE06_MHz": 70.5, "axial_b_MHz": {"HSE06": -82.0, "DD-PBE0": -81.2, "r²SCAN": -77.2, "PBEsol": -68.2}, "principal_values_in_HSE06_MHz": [-237, 9.45, 8.38], "axis_of_b_in_HSE06": "0.87 0.03 0.49", "quadrupole_coupling_eQVzz/h_MHz": {"HSE06": -7.63, "DD-PBE0": -7.53, "r²SCAN": -6.9, "PBEsol": -5.93}, "η_in_HSE06": 0.06}, {"nucleus": "¹⁷O", "count": 1, "place_Å": "0.71 -2.36 0.64", "from_the_nearest_atom_with_the_most_spin_Å": 2.09, "neighbours": "2 Hf at 2.04 to 2.08 Å, 1 O at 2.09 Å and 1 La at 2.36 Å", "spin_on_each_atom": {"HSE06": 0.442, "DD-PBE0": 0.44, "r²SCAN": 0.424, "PBEsol": 0.393}, "spin_in_its_sphere_in_HSE06": {"s": 0.01, "p": 0.387}, "isotropic_a_MHz": {"HSE06": -59.5, "DD-PBE0": -56.2, "r²SCAN": -77.4, "PBEsol": -38.5}, "core's_part_of_a_in_HSE06_MHz": 63.6, "axial_b_MHz": {"HSE06": -73.9, "DD-PBE0": -73.5, "r²SCAN": -71.0, "PBEsol": -63.4}, "principal_values_in_HSE06_MHz": [-207, 15.2, 13.7], "axis_of_b_in_HSE06": "0.92 -0.16 0.37", "quadrupole_coupling_eQVzz/h_MHz": {"HSE06": -7.11, "DD-PBE0": -7.03, "r²SCAN": -6.51, "PBEsol": -5.74}, "η_in_HSE06": 0.34}, {"nucleus": "¹⁷⁷Hf", "count": 1, "place_Å": "0.93 -1.71 2.60", "from_the_nearest_atom_with_the_most_spin_Å": 2.19, "neighbours": "7 O at 2.00 to 2.57 Å", "spin_on_each_atom": {"HSE06": -0.015, "DD-PBE0": -0.014, "r²SCAN": -0.013, "PBEsol": -0.01}, "spin_in_its_sphere_in_HSE06": {"s": -0.001, "p": -0.001, "d": -0.014}, "isotropic_a_MHz": {"HSE06": -26.4, "DD-PBE0": -25.2, "r²SCAN": -22.6, "PBEsol": -17.4}, "axial_b_MHz": {"HSE06": 0.93, "DD-PBE0": 0.94, "r²SCAN": 0.98, "PBEsol": 1.12}, "principal_values_in_HSE06_MHz": [-28.2, -26.5, -24.6]}, {"nucleus": "¹⁷⁷Hf", "count": 1, "place_Å": "1.41 -4.01 -0.33", "from_the_nearest_atom_with_the_most_spin_Å": 2.56, "neighbours": "7 O at 2.01 to 2.56 Å", "spin_on_each_atom": {"HSE06": -0.014, "DD-PBE0": -0.013, "r²SCAN": -0.012, "PBEsol": -0.009}, "spin_in_its_sphere_in_HSE06": {"s": -0.001, "p": -0.001, "d": -0.013}, "isotropic_a_MHz": {"HSE06": -20.4, "DD-PBE0": -19.5, "r²SCAN": -17.2, "PBEsol": -13.2}, "axial_b_MHz": {"HSE06": -0.89, "DD-PBE0": -0.86, "r²SCAN": -0.75, "PBEsol": -0.59}, "principal_values_in_HSE06_MHz": [-22.2, -19.8, -19.2], "axis_of_b_in_HSE06": "0.35 0.51 0.79"}, {"nucleus": "¹⁷⁷Hf", "count": 1, "place_Å": "3.58 -1.24 0.18", "from_the_nearest_atom_with_the_most_spin_Å": 2.22, "neighbours": "7 O at 2.01 to 2.24 Å", "spin_on_each_atom": {"HSE06": -0.005, "DD-PBE0": -0.005, "r²SCAN": -0.005, "PBEsol": -0.004}, "spin_in_its_sphere_in_HSE06": {"d": -0.004}, "isotropic_a_MHz": {"HSE06": -8.47, "DD-PBE0": -8.27, "r²SCAN": -8.77, "PBEsol": -7.65}, "axial_b_MHz": {"HSE06": -0.43, "DD-PBE0": -0.42, "r²SCAN": -0.45, "PBEsol": -0.33}, "principal_values_in_HSE06_MHz": [-9.34, -8.13, -7.95], "axis_of_b_in_HSE06": "0.56 0.65 -0.51"}, {"nucleus": "¹⁷O", "count": 1, "place_Å": "4.85 -3.21 3.12", "from_the_nearest_atom_with_the_most_spin_Å": 2.83, "neighbours": "3 Hf at 2.04 to 2.14 Å", "spin_on_each_atom": {"HSE06": 0.016, "DD-PBE0": 0.016, "r²SCAN": 0.02, "PBEsol": 0.025}, "spin_in_its_sphere_in_HSE06": {"p": 0.014}, "isotropic_a_MHz": {"HSE06": -2.67, "DD-PBE0": -2.55, "r²SCAN": -3.78, "PBEsol": -1.65}, "core's_part_of_a_in_HSE06_MHz": 2.25, "axial_b_MHz": {"HSE06": -2.88, "DD-PBE0": -2.96, "r²SCAN": -3.63, "PBEsol": -4.14}, "principal_values_in_HSE06_MHz": [-8.43, 0.27, 0.16], "axis_of_b_in_HSE06": "0.71 -0.45 0.54", "quadrupole_coupling_eQVzz/h_MHz": {"HSE06": 0.72, "DD-PBE0": 0.67, "r²SCAN": 0.51, "PBEsol": 0.51}, "η_in_HSE06": 0.95}], "agreement_between_methods": {"about": "Each is against HSE06. The overlap is 1 − Σ|s − s′|/Σ(|s| + |s′|) over all atoms, and is 1 where their spins are the same. The counts and the mean are over the shells above that have a principal value of 5 MHz or more in HSE06, and the mean is of the changes' sizes, in the principal value whose axis lies nearest to that of HSE06's largest. DD-PBE0 has nearly HSE06's share of exact exchange in this host, so their agreement is little test.", "DD-PBE0": {"overlap_of_the_atoms'_spins": 0.99, "shells_with_the_same_sign_of_a": "7 of 7", "same_strongest_shell": true, "mean_change_in_the_largest_principal_value_percent": 2}, "r²SCAN": {"overlap_of_the_atoms'_spins": 0.95, "shells_with_the_same_sign_of_a": "7 of 7", "same_strongest_shell": true, "mean_change_in_the_largest_principal_value_percent": 12}, "PBEsol": {"overlap_of_the_atoms'_spins": 0.89, "shells_with_the_same_sign_of_a": "7 of 7", "same_strongest_shell": true, "mean_change_in_the_largest_principal_value_percent": 20}}, "host_crystal": {"space_group": "P2_1/c", "primitive_cell_Å": ["5.1136 0.0000 -0.0068", "0.0000 5.1816 0.0000", "-0.8647 0.0000 5.2237"], "supercell_matrix": [[-1, 2, -1], [1, 2, 1], [2, -1, -1]], "nearest_image_Å": 12.4}, "run_times": ["a rough start in PBEsol or PBEsol+U, an HSE06 relaxation, and the couplings in HSE06 and then in the three other methods, in VASP (144 atoms): 8,648 s on 16 vCPUs (Intel Xeon)."]}